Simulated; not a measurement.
{"film": "amorphous In–Ga oxide (In:Ga = 1:1)", "defect": "one added H", "series": "Added H atoms in amorphous In–Ga oxide (In:Ga = 1:1), from site to site", "method": "Plane-wave PAW DFT in our DFT code, at the one k-point (¼, ¼, ¼) and at the film's own fixed lattice. r²SCAN found the structures, with the middle of a smooth cutoff at 330 eV in the searches and then at 540 eV. HSE06, DD-PBE0 and HISS are single points at those structures, at 510 eV. DD-PBE0 has 1/ε∞ = 0.275 of exact exchange, by the film's calculated ε∞, and HISS is a double range-separated hybrid. An even number of electrons was relaxed without spin, and then tested for a lower magnetic state in r²SCAN, but in the hybrids only at saddles with a narrow gap. \"HSE06, relaxed\" is no single point, but has each structure converged again in HSE06. At each charge DFT relaxed starting structures about the site, and for a full shell that stayed there a learned potential proposed more. The lowest form at the site was taken, which needn't be the lowest in the cell. Where hops were searched, it then settled, step by step, into any lower minimum that it reaches with its electrons kept, either over less than 0.2 eV or, if that minimum is no hop away, by a way no higher than its lowest hop. Values are for the settled form unless they say otherwise. H was searched throughout one sphere, of radius 3.5 Å about an O, so its forms lie at different places. At +1 it's a hydroxyl. At −1 it was searched as H⁻ on metal, and separately as a hydroxyl beside two electrons that metals trap within 4.2 Å of the H, and a level takes the lower of those in each method unless it says otherwise. That second search mostly began by drawing two metals together as the O between them made way. It had no learned potential, hops or settling, so how fast its form arises is unknown, and charge 0 wasn't started from it. A formation energy has the Fermi level at the conduction edge, counts O from ½O₂ and H from ½H₂ at rest, and has Kumagai and Oba's correction for a charge's images. A level (q/q′) is the Fermi level at which those charges tie. Levels are counted from the same method's conduction edge in the perfect cell, with its atoms at rest, so a negative one is in the gap and a positive one in the band. That edge is at Γ, from a 2×2×2 mesh. Electrons that spread over more than a quarter of the atoms are the band's, and give no value. Atoms' shares and charges, lengths and harmonic wavenumbers are r²SCAN's. A free energy adds the ideal gas and three modes for each atom that comes or goes, and no other change in the film's vibrations or edges. To see whether the glass itself had relaxed, each full shell's form was undone, with any missing O put back in the best of up to 25 holes. A form one hop away wasn't, and may include such a gain. It's the end of one of the lowest few hops, and others may end lower. In, Ga and Zn count as bonded to O within 2.65, 2.35 and 2.5 Å, and to H within 2.45, 2.2 and 2.25. A bond to O is broken or made if it passes that by 0.15 Å on both sides. Coordinates are in Å from the O, the vacant site, the H or the middle of two H.", "film's_making": "The film is modelled by 8 cubic, periodic and stoichiometric cells of 180 atoms, with no surface and no hydrogen of their own. A learned potential cooled each from a melt, at 10 K/ps from 1,900 to 700 K, at no pressure. r²SCAN relaxed the cells to zero pressure, though a cube keeps a shear stress of about 1 GPa, and aged them: it put a vacancy (neutral, and +2) or a proton at each O, or a hydride beside each metal atom, relaxed, undid that and relaxed again, and kept any form that was over 0.04 eV lower with no O–O or metal–metal bond. A wider search can still find lower ones. A sputtered or ALD film isn't made so, and its structure may differ.", "known_errors": "At 34 sites r²SCAN's search was repeated with twice the effort and another seed. Of their 60 forms, 49 kept their energy within 0.05 eV. Seven came out lower, by up to 0.4 eV (about 30% of r²SCAN's gap), and four higher, by up to 0.75. Forms in five compositions were relaxed again in cells eight times as large, in r²SCAN at the lower cutoff and with no new search. Some bare vacancies then gave their electrons to the band, and fell by 0.4 to 1.5 eV (30% of r²SCAN's gap or more), so the small cell can hold forms that a film wouldn't. They were all three neutral ones whose filled level lay within 0.3 eV of the conduction edge, three of 13 from there to 0.7, and seven of nine at +1 within 0.6, but none of 13 deeper forms. With electrons kept at the defect, 39 levels moved by 0.05 eV (root mean square; 4% of that gap), and 81 formation energies by 0.06, but 20 others, in which more than five atoms move over 0.5 Å, by 0.18 (15%). At the same structures, 16 r²SCAN levels differed in VASP by 0.04 eV, and 40 formation energies by 0.07 (root mean squares; 3 and 5% of the gap). From each method's conduction edge, 29 levels lay on average 0.57 eV higher in r²SCAN than in the RPA with G₀W₀'s edge, and 0.40 higher in HSE06 (19 and 14% of G₀W₀'s gap). DD-PBE0's and HISS's differed from the RPA's by 2 and 5% of it (root mean squares), though their gaps are 17% wider. Those tests were made before the hydroxyl was searched at −1. With about twice the starts its energy stayed within 0.05 eV at 17 of 24 sites, fell at six, by up to 0.3 eV (about 25% of r²SCAN's gap), and rose at one, by 0.4. A site then also starts from the whole cell's other minima, which lowered about one in eight, by a median of 0.3 eV and up to 1.2. Others may be missed by as much. In cells eight times as large, 20 forms with two electrons trapped beside one H were relaxed again too. Five of the nine whose filled level lay over r²SCAN's conduction edge or within 0.3 eV of it gave them to the band, but none of 11 deeper ones. With their electrons kept, their levels moved by 0.05 eV (root mean square; 3% of r²SCAN's gap). With the hydroxyl, 13 r²SCAN levels differed in VASP by 0.02 eV (2% of the gap), and 11 lay on average 0.57 eV over the RPA's, HSE06's 0.36 over, DD-PBE0's 0.04 under and HISS's 0.06 over (19, 12, 1 and 2% of G₀W₀'s gap). The correction for images puts its whole charge at the H, which by a model of two point charges lowers its level by about 0.02 eV.", "lab_check": "We found no measured thermodynamic level or formation energy of this defect in an amorphous film, so those and their trends with composition are unchecked. r²SCAN and HSE06 make H a shallow donor in crystalline ZnO, In₂O₃ and β-Ga₂O₃, as H or muonium is observed to be, while DD-PBE0 and HISS put its (+1/−1) level 0.3 eV under β-Ga₂O₃'s conduction edge. In dense amorphous InGaZnO₄ each method makes the lowest H⁺ stabler than the lowest H⁻ up to the conduction edge, in all eight cells, and in HSE06 no neutral atom was stable at any of 58 sites, as measured carriers and muons imply. A hydroxyl beside two trapped electrons, which was searched after that check, is stabler than the cell's lowest H⁺ at the edge in one of them in DD-PBE0 and HISS, and in none in r²SCAN or HSE06. With no bar set, H⁻'s filled level there (at the 50 or so sites where it stood out from the valence band) was on average 27% shallower in HSE06 than a measured state that grows with H but may be OH's, and 3 to 6% deeper in HISS and DD-PBE0. Five of hydrogen's harmonic wavenumbers in crystalline ZnO and In₂O₃ were 5.3% from measured ones in r²SCAN (root mean square, with the stretches' anharmonicity taken out), which just misses our bar of 5%. HSE06's gap of amorphous InGaZnO₄ is 21% under measured ones, and DD-PBE0's and HISS's are 8 to 9% over.", "cell": {"atoms": "In36 Ga36 O108", "side_Å": 13.31, "film's_density_g/cm³": 6.02}, "site": "cell 4, site 163, an O that was chosen at random, apart from its cell's others", "cell's_gap_eV": {"r²SCAN": 1.42, "HSE06": 2.5, "DD-PBE0": 3.45, "HISS": 3.5, "HSE06, relaxed": 2.54}, "calculated_static_permittivity_in_the_correction": 12.9, "charges": [{"charge": "+1", "starting_structures": "56, of which 8 went to another place or bonding", "hydrogen_is": "a hydroxyl", "hydrogen": [{"nearest_O_Å": 0.981, "next_O_Å": 1.78, "between_those_O_Å": 2.75, "nearest_O's_metals": "In at 2.07 Å (4 O), In at 2.18 Å (5 O)", "Bader_charge_e": 0.61}], "from_the_chosen_site_Å": 3.01, "film's_change": {"furthest_move": "In by 0.26 Å"}, "atoms_within_3.5_Å_xyz": "H 0.00 0.00 0.00; O 0.66 -0.18 0.70; O -1.10 0.06 -1.39; O -2.08 -0.40 1.41; In 1.50 1.61 1.29; In -0.36 -1.09 2.40; Ga -1.22 -1.77 -1.77; In -2.71 0.78 -0.17; Ga -0.22 1.16 -2.63; O -1.63 2.51 -0.13; O 1.45 0.48 -2.87; Ga 2.84 0.51 -1.69; O 2.84 1.75 -0.33; O 0.39 -2.17 -2.53; Ga 1.78 -2.60 -1.41; O 3.05 -1.26 -1.10", "H's_wavenumbers_cm⁻¹": [3386, 1087, 820], "formation_energy_eV": {"r²SCAN": -1.33, "HSE06": -1.15, "DD-PBE0": -0.77, "HISS": -0.83, "HSE06, relaxed": -1.12}, "of_which_the_images'_correction_in_r²SCAN_eV": 0.12, "to_add_for_a_free_energy_eV": {"for its H, against 0.05 bar of H₂": {"100 °C": 0.45}}}, {"charge": "0", "searched_without": "any start from the hydroxyl beside trapped electrons, which with one electron may be a form too, and the lowest", "starting_structures": "2, of which 1 gave electrons to the conduction band", "hydrogen_is": "a hydroxyl", "hydrogen": [{"nearest_O_Å": 0.968, "next_O_Å": 2.16, "between_those_O_Å": 2.65, "nearest_O's_metals": "Ga at 2.15 Å (5 O), Ga at 2.17 Å (5 O), In at 2.31 Å (5 O)", "Bader_charge_e": 0.55}], "trapped_electrons": {"of_the_highest_filled_level": "In with 3 O has 31% (and gains 0.46 e), In with 5 O has 7% (and gains 0.08 e)", "closest_of_those_metals": "In–In at 3.12 Å, against 3.23 in the perfect film"}, "from_the_chosen_site_Å": 3.64, "film's_change": {"furthest_move": "O by 1.39 Å", "move_over_0.5_Å": "1 O", "bonds_broken": "1 In–O", "bonds_made": "2 Ga–O"}, "trapped_electrons'_Kohn–Sham_level_eV": {"r²SCAN": -0.63, "HSE06": -1.22, "DD-PBE0": -2.09, "HISS": -1.84, "HSE06, relaxed": -1.21}, "formation_energy_eV": {"r²SCAN": -0.08, "HSE06": 0.02, "DD-PBE0": 0.02, "HISS": 0.12, "HSE06, relaxed": 0.02}}, {"charge": "−1", "searched_as": "H⁻ on metal", "starting_structures": "45, of which 3 went to another place or bonding and 7 gave electrons to the conduction band", "hydrogen_is": "H on metal", "hydrogen": [{"nearest_O_Å": 2.237, "its_metals": "In at 1.71 Å (3 O), In at 1.98 Å (5 O)", "Bader_charge_e": -0.36}], "from_the_chosen_site_Å": 3.3, "film's_change": {"furthest_move": "O by 1.73 Å", "move_over_0.5_Å": "2 O", "bonds_broken": "1 In–O", "bonds_made": "2 Ga–O"}, "atoms_within_3.5_Å_xyz": "H 0.00 0.00 0.00; In 0.84 1.37 0.59; In -0.83 -1.37 1.16; O -0.37 -2.02 -0.90; O 2.22 1.48 -1.05; O -0.98 0.25 2.71; O -2.73 -0.69 0.64; O -1.94 -0.14 -2.31; O 0.92 -2.28 1.81; O -0.27 2.96 1.11; Ga 2.20 0.20 -2.37; O -2.26 2.26 -0.82; O 2.41 -1.56 -1.74; O 2.51 1.61 1.75; Ga -1.70 -2.01 -2.29", "H's_wavenumbers_cm⁻¹": [1898, 862, 382], "highest_filled_Kohn–Sham_level_with_over_8%_on_H,_where_near_or_over_the_valence_edge_eV": {"HSE06": -2.41, "DD-PBE0": -3.34, "HISS": -3.34, "HSE06, relaxed": -2.4}, "formation_energy_eV": {"r²SCAN": 0.66, "HSE06": 0.58, "DD-PBE0": 0.19, "HISS": 0.3, "HSE06, relaxed": 0.54}, "of_which_the_images'_correction_in_r²SCAN_eV": 0.08, "a_lower_form_one_hop_away": {"hop": "from H on metal to a hydroxyl", "barrier_in_r²SCAN_eV": 0.31, "formation_energy_eV": {"r²SCAN": -0.09, "HSE06": -0.26, "DD-PBE0": -0.65, "HISS": -0.5, "HSE06, relaxed": -0.31}}, "to_add_for_a_free_energy_eV": {"for its H, against 0.05 bar of H₂": {"100 °C": 0.3}}}, {"charge": "−1", "searched_as": "a hydroxyl beside two trapped electrons", "starting_structures": "98, of which 42 gave electrons to the conduction band, 20 went to another place or bonding and 3 trapped their charge elsewhere in the film, but the structure given came from the searches for H⁻ and its hops", "hydrogen_is": "a hydroxyl", "hydrogen": [{"nearest_O_Å": 0.992, "next_O_Å": 1.68, "between_those_O_Å": 2.65, "nearest_O's_metals": "Ga at 1.85 Å (4 O), In at 2.14 Å (3 O)", "Bader_charge_e": 0.62}], "trapped_electrons": {"of_the_highest_filled_level": "In with 3 O has 30% (and gains 0.75 e), In with 5 O has 12% (and gains 0.25 e)", "closest_of_those_metals": "In–In at 2.73 Å, against 3.23 in the perfect film"}, "from_the_chosen_site_Å": 1.82, "film's_change": {"furthest_move": "O by 1.71 Å", "move_over_0.5_Å": "3 O and 1 In", "bonds_broken": "2 In–O", "bonds_made": "1 In–O and 2 Ga–O"}, "atoms_within_3.5_Å_xyz": "H 0.00 0.00 0.00; O 0.82 0.19 0.53; O -1.57 -0.19 -0.55; Ga 0.87 2.03 0.65; In 1.72 -1.74 0.63; In -2.35 0.91 1.13; O -0.77 2.17 1.56; O 0.58 2.54 -1.09; In -1.87 1.16 -2.14; O -0.33 0.08 -3.32; In -2.58 -2.04 -0.76; O 3.00 -1.24 -1.04", "H's_wavenumbers_cm⁻¹": [3149, 1294, 783], "trapped_electrons'_Kohn–Sham_level_eV": {"r²SCAN": -0.39, "HSE06": -0.97, "DD-PBE0": -1.82, "HISS": -1.5, "HSE06, relaxed": -1.07}, "formation_energy_eV": {"r²SCAN": -0.46, "HSE06": -0.61, "DD-PBE0": -0.99, "HISS": -0.82, "HSE06, relaxed": -0.65}, "of_which_the_images'_correction_in_r²SCAN_eV": 0.06, "to_add_for_a_free_energy_eV": {"for its H, against 0.05 bar of H₂": {"100 °C": 0.44}}, "relaxed_at_+1,_in_r²SCAN_at_the_lower_cutoff": {"over_the_form_given_at_+1_eV": 0.2, "film's_furthest_atom_from_its_first_place_Å": 0.68}}], "level_(+1/−1)_from_the_conduction_edge_eV": {"r²SCAN": 0.44, "HSE06": 0.27, "DD-PBE0": -0.11, "HISS": 0.0, "HSE06, relaxed": 0.24}, "that_level_with_each_form_at_−1_eV": {"searched as H⁻ on metal": {"r²SCAN": 1.0, "HSE06": 0.87, "DD-PBE0": 0.48, "HISS": 0.56, "HSE06, relaxed": 0.83}, "searched as a hydroxyl beside two trapped electrons": {"r²SCAN": 0.44, "HSE06": 0.27, "DD-PBE0": -0.11, "HISS": 0.0, "HSE06, relaxed": 0.24}}, "that_level_with_the_lower_forms_one_hop_away_eV": {"r²SCAN": 0.44, "HSE06": 0.27, "DD-PBE0": -0.11, "HISS": 0.0, "HSE06, relaxed": 0.24}, "stable_charge_at_the_conduction_edge,_before_any_hop": {"r²SCAN": "+1", "HSE06": "+1", "DD-PBE0": "−1", "HISS": "+1", "HSE06, relaxed": "+1"}, "those_methods_agree_on_it": false, "notes": ["In the first form at −1, the film doesn't go back once the defect is undone, but in r²SCAN stays 0.99 eV over where it began.", "In the second form at −1, the film doesn't go back once the defect is undone, but in r²SCAN stays 0.99 eV over where it began."], "note_on_the_runs": "A run of rough relaxations has up to four, with the time of all and the steps of the longest.", "run_times": ["rough r²SCAN relaxations of a search, in our DFT code, 32 runs (180 to 181 atoms): 71 to 678 s each on 8 vCPUs (AMD EPYC).", "relaxations with a learned potential, and not DFT, 2 runs (181 atoms): 6 to 8 s each on one shared H100.", "r²SCAN relaxation and single point, in our DFT code, 6 runs (180 to 181 atoms): 238 to 739 s each on 8 vCPUs (AMD EPYC, Intel Xeon).", "single points in HSE06, DD-PBE0, HISS, with the search for lower states, in our DFT code, 4 runs (180 to 181 atoms): 39 to 136 s each on one H200.", "HSE06 relaxation and single point, in our DFT code, 4 runs (180 to 181 atoms): 21 to 56 s each on one H200.", "r²SCAN force constants by finite differences, in our DFT code, 3 runs (181 atoms): 239 to 1,073 s each on 8 vCPUs (AMD EPYC, Intel Xeon).", "the molecule H₂ in each method, in our DFT code (2 atoms): 149 s on 8 vCPUs (AMD EPYC).", "rough r²SCAN relaxations of a search, in our DFT code, 27 runs (180 to 181 atoms): 160 to 3,587 s each on 4 vCPUs (AMD EPYC, Intel Xeon).", "single points in HSE06, DD-PBE0, HISS, with the search for lower states, in our DFT code (181 atoms): 54 s on one H100.", "HSE06 relaxation and single point, in our DFT code (181 atoms): 30 s on one H100.", "rough r²SCAN relaxations of a search, in our DFT code (180 atoms): 12 s on one H200.", "r²SCAN relaxation and single point, in our DFT code (180 atoms): 20 s on one H200.", "single points in r²SCAN, HSE06, DD-PBE0, HISS, with the search for lower states, in our DFT code (180 atoms): 140 s on one H200.", "single points in HSE06, with the search for lower states, in our DFT code (180 atoms): 45 s on one H200."]}